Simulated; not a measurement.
{"material": "amorphous Si₀.₈Al₀.₂O₁.₉ on Si", "family": "amorphous insulators on silicon, germanium and other cubic channels", "design": {"channel": "Si", "host": "Si", "guest": "Al", "share": 0.2, "nitrogen": 0}, "what": "one cell of amorphous Si₀.₈Al₀.₂O₁.₉", "formula": "Al8O76Si32", "method": "Quenched from the melt with the learned potential PET-MAD, which also gave the vibrations, and relaxed with its cell in r²SCAN (our DFT code). The gap with vibrations is from one snapshot, so its difference from the gap at rest is noisy. A gap is at Γ. It passes over one filled level for every 20 anions, and up to as many empty ones that are spread over fewer than ten atoms. The optical permittivity is from r²SCAN in VASP.", "check_against_measurements": {"summary": "This method failed its check, against internal photoemission from one group on 12 channels and photoemission from seven groups on silicon. Between channels, a change in the insulator's conduction edge over the channel's valence edge was 0.68 eV off (root mean square), where 0.5 was allowed and predicting no change gives 0.70. A change of insulator was 0.69 eV off for electrons, against 0.64, and 0.87 for holes, against 0.92. Without silica, both were about twice as far off as predicting no change. Against internal photoemission, the conduction edges of insulators other than silica lay 0.5 eV too low on silicon, on average, and 0.5 eV too high on germanium. Barriers for holes were 0.7 eV too high on average, and Al₂O₃'s and HfO₂'s on silicon 0.9 to 2.3 eV too high. Nine of the alloy channels weren't compared, SiGe among them. The channel's gap, which the barrier for electrons subtracts, is unchecked, as are the density, the permittivity and the bonds.", "properties": {}}, "caveats": ["By our own rule, a cell is partly crystallised if its cations' strongest Bragg peak is over half a perfect crystal's. Glassy ones have 0.15 to 0.4 of it, and some lie between.", "The hybrid's gaps of these glasses can miss those of real films by about 2 eV either way. Silica's is 9.9 eV against a measured 8.9 (Afanas'ev and Stesmans, 2000)."], "quench_ps": 13.8, "partly_crystallised": false, "density_g_cm3": 2.328, "optical_permittivity_zz": 2.241, "gap_ev": {"r2scan": 5.43, "hse06": 6.562, "dielectric_dependent_pbe0": 9.377, "dielectric_dependent_pbe0_with_vibrations": 8.817}, "cations": {"Al": {"anions_around": 4.25, "median_bond_angstrom": 1.762}, "Si": {"anions_around": 4.031, "median_bond_angstrom": 1.616}}, "largest_force_left_ev_angstrom": 0.062, "structure_from_learned_potential": {"lattice_angstrom": [[11.901, 0.0, 0.0], [0.0, 11.901, 0.0], [0.0, 0.0, 11.901]], "sites_fractional": [["O", 0.6457, 0.9606, 0.1656], ["O", 0.1907, 0.8535, 0.5572], ["O", 0.7717, 0.6707, 0.6062], ["O", 0.3443, 0.9437, 0.6809], ["Si", 0.0736, 0.1492, 0.9265], ["Si", 0.1062, 0.9256, 0.3055], ["Al", 0.6087, 0.8327, 0.9134], ["Si", 0.8191, 0.6066, 0.3181], ["O", 0.4967, 0.104, 0.0823], ["O", 0.0542, 0.8585, 0.8071], ["O", 0.9916, 0.2959, 0.6576], ["Si", 0.9165, 0.2133, 0.1254], ["O", 0.6092, 0.5036, 0.7035], ["O", 0.288, 0.4257, 0.1771], ["Al", 0.6942, 0.6221, 0.718], ["Si", 0.048, 0.7509, 0.8866], ["Al", 0.9206, 0.2207, 0.5517], ["O", 0.4206, 0.547, 0.0993], ["O", 0.3866, 0.5287, 0.5366], ["Si", 0.3574, 0.9884, 0.3583], ["O", 0.0882, 0.8223, 0.2161], ["Si", 0.0513, 0.1685, 0.3346], ["O", 0.3326, 0.5892, 0.7531], ["Si", 0.7378, 0.0207, 0.8151], ["O", 0.2836, 0.8346, 0.1124], ["O", 0.395, 0.9165, 0.4683], ["Si", 0.4073, 0.4024, 0.4908], ["O", 0.0696, 0.2743, 0.8757], ["O", 0.5251, 0.4825, 0.2726], ["O", 0.636, 0.1663, 0.5108], ["O", 0.7984, 0.1416, 0.1228], ["O", 0.9221, 0.7188, 0.9083], ["O", 0.0165, 0.0706, 0.8335], ["Si", 0.8505, 0.4681, 0.8788], ["O", 0.8213, 0.1523, 0.6372], ["O", 0.9661, 0.562, 0.6289], ["O", 0.3711, 0.2497, 0.9636], ["O", 0.6788, 0.9587, 0.9161], ["O", 0.9569, 0.2258, 0.253], ["Si", 0.1683, 0.7622, 0.1263], ["Si", 0.7604, 0.0414, 0.2077], ["Si", 0.0561, 0.8728, 0.5462], ["O", 0.7315, 0.1, 0.3266], ["Si", 0.2689, 0.6184, 0.8691], ["O", 0.8962, 0.6375, 0.4246], ["O", 0.3057, 0.3194, 0.5454], ["O", 0.7098, 0.4285, 0.1605], ["O", 0.6495, 0.0467, 0.7098], ["Si", 0.6888, 0.2574, 0.8578], ["O", 0.0037, 0.1511, 0.0424], ["Si", 0.3251, 0.8648, 0.5727], ["Si", 0.3226, 0.6195, 0.616], ["Si", 0.3091, 0.1651, 0.8764], ["O", 0.644, 0.3046, 0.3312], ["O", 0.2443, 0.5207, 0.9611], ["O", 0.3523, 0.1186, 0.3879], ["O", 0.7108, 0.766, 0.0286], ["O", 0.8473, 0.9503, 0.775], ["Si", 0.3534, 0.8328, 0.9971], ["Al", 0.7522, 0.8214, 0.1612], ["O", 0.9765, 0.7697, 0.5834], ["Si", 0.283, 0.5358, 0.0937], ["O", 0.6361, 0.2718, 0.7204], ["Si", 0.8375, 0.4572, 0.1257], ["O", 0.0704, 0.0493, 0.2669], ["O", 0.3825, 0.3608, 0.3642], ["O", 0.7658, 0.148, 0.8605], ["O", 0.8991, 0.3433, 0.0845], ["Si", 0.9818, 0.9645, 0.7593], ["O", 0.1612, 0.2466, 0.3359], ["O", 0.7219, 0.5192, 0.3605], ["O", 0.7655, 0.7133, 0.255], ["Si", 0.394, 0.9486, 0.8056], ["Si", 0.6889, 0.1523, 0.6334], ["O", 0.9736, 0.4505, 0.8285], ["O", 0.0335, 0.8954, 0.4154], ["Al", 0.2891, 0.2476, 0.3975], ["O", 0.4818, 0.8768, 0.0434], ["O", 0.111, 0.7652, 0.0038], ["O", 0.2577, 0.2199, 0.7654], ["O", 0.3438, 0.7078, 0.9403], ["Si", 0.6502, 0.432, 0.285], ["Al", 0.7832, 0.6825, 0.924], ["Si", 0.0445, 0.348, 0.7668], ["Al", 0.2901, 0.3389, 0.6945], ["Si", 0.8987, 0.6584, 0.5604], ["Si", 0.4857, 0.232, 0.0327], ["O", 0.3007, 0.9113, 0.9014], ["O", 0.2397, 0.9303, 0.326], ["O", 0.4943, 0.8624, 0.8248], ["O", 0.4277, 0.3736, 0.7353], ["Si", 0.511, 0.9812, 0.1373], ["O", 0.6682, 0.7228, 0.8293], ["O", 0.2031, 0.1137, 0.9469], ["Si", 0.4294, 0.435, 0.1868], ["O", 0.2048, 0.6329, 0.1505], ["O", 0.7939, 0.5702, 0.8149], ["O", 0.771, 0.3611, 0.8749], ["O", 0.1919, 0.6142, 0.5897], ["O", 0.4429, 0.9666, 0.2519], ["Al", 0.0977, 0.563, 0.6853], ["O", 0.5299, 0.3692, 0.5424], ["O", 0.822, 0.2746, 0.4543], ["O", 0.1343, 0.6524, 0.8206], ["O", 0.8377, 0.5293, 0.0051], ["Si", 0.7139, 0.214, 0.4043], ["O", 0.41, 0.0797, 0.8393], ["O", 0.8404, 0.9331, 0.2006], ["Si", 0.5477, 0.3886, 0.6771], ["O", 0.019, 0.9755, 0.6293], ["O", 0.8923, 0.5352, 0.222], ["O", 0.5892, 0.2576, 0.9467], ["O", 0.0104, 0.1506, 0.4612], ["O", 0.3776, 0.7407, 0.5957], ["O", 0.1578, 0.4233, 0.724], ["O", 0.4846, 0.3211, 0.134]]}, "structure_after_r2scan": {"lattice_angstrom": [[11.896, 0.191, 0.056], [0.191, 12.044, -0.338], [0.056, -0.338, 11.614]], "sites_fractional": [["O", 0.6514, 0.9667, 0.1672], ["O", 0.1887, 0.8435, 0.5433], ["O", 0.775, 0.6744, 0.6087], ["O", 0.3332, 0.9346, 0.6843], ["Si", 0.0782, 0.1452, 0.9195], ["Si", 0.0998, 0.9422, 0.3051], ["Al", 0.6106, 0.8289, 0.9126], ["Si", 0.8111, 0.6067, 0.3256], ["O", 0.5025, 0.1062, 0.0812], ["O", 0.0391, 0.8321, 0.8009], ["O", 0.9744, 0.3286, 0.6464], ["Si", 0.9141, 0.2207, 0.1224], ["O", 0.6185, 0.4959, 0.695], ["O", 0.2723, 0.4251, 0.177], ["Al", 0.7012, 0.6129, 0.7142], ["Si", 0.0479, 0.7395, 0.8933], ["Al", 0.9116, 0.2345, 0.5507], ["O", 0.4188, 0.5389, 0.1314], ["O", 0.3982, 0.5311, 0.5234], ["Si", 0.3557, 0.9971, 0.3618], ["O", 0.0921, 0.829, 0.2226], ["Si", 0.0445, 0.1775, 0.3289], ["O", 0.3416, 0.5921, 0.7467], ["Si", 0.7329, 0.0164, 0.8091], ["O", 0.291, 0.8332, 0.1221], ["O", 0.3882, 0.9141, 0.4629], ["Si", 0.4134, 0.4041, 0.4773], ["O", 0.0657, 0.2393, 0.8274], ["O", 0.5079, 0.4786, 0.3099], ["O", 0.6379, 0.1656, 0.503], ["O", 0.8172, 0.1266, 0.1122], ["O", 0.9283, 0.7007, 0.9294], ["O", 0.0144, 0.038, 0.8707], ["Si", 0.8475, 0.4602, 0.8768], ["O", 0.8225, 0.1567, 0.634], ["O", 0.9753, 0.5801, 0.6401], ["O", 0.376, 0.2493, 0.9631], ["O", 0.6748, 0.9547, 0.9087], ["O", 0.9522, 0.2445, 0.2532], ["Si", 0.1743, 0.7665, 0.1292], ["Si", 0.7724, 0.0383, 0.2015], ["Si", 0.0554, 0.8774, 0.5444], ["O", 0.7466, 0.109, 0.3203], ["Si", 0.2811, 0.6164, 0.8707], ["O", 0.9006, 0.6281, 0.426], ["O", 0.3091, 0.3309, 0.5381], ["O", 0.682, 0.4478, 0.1633], ["O", 0.6532, 0.0431, 0.6966], ["Si", 0.6853, 0.2564, 0.8574], ["O", 0.0197, 0.1863, 0.0399], ["Si", 0.3207, 0.8599, 0.5662], ["Si", 0.3284, 0.6195, 0.6083], ["Si", 0.3193, 0.1647, 0.8688], ["O", 0.6465, 0.3089, 0.3238], ["O", 0.2661, 0.5187, 0.9588], ["O", 0.3583, 0.1246, 0.4062], ["O", 0.7127, 0.767, 0.0333], ["O", 0.8458, 0.9469, 0.7676], ["Si", 0.3602, 0.8325, 0.003], ["Al", 0.7533, 0.8176, 0.1706], ["O", 0.9711, 0.7804, 0.5708], ["Si", 0.286, 0.5333, 0.1002], ["O", 0.63, 0.2665, 0.7183], ["Si", 0.8109, 0.4591, 0.1247], ["O", 0.0506, 0.0557, 0.2559], ["O", 0.3708, 0.3561, 0.3492], ["O", 0.7575, 0.1432, 0.8602], ["O", 0.8645, 0.3396, 0.0816], ["Si", 0.981, 0.9502, 0.7697], ["O", 0.1615, 0.2394, 0.3283], ["O", 0.7129, 0.5269, 0.3723], ["O", 0.76, 0.7164, 0.2687], ["Si", 0.3955, 0.9401, 0.8064], ["Si", 0.6904, 0.1491, 0.6272], ["O", 0.9791, 0.4352, 0.8559], ["O", 0.0293, 0.9205, 0.4195], ["Al", 0.2834, 0.2472, 0.3997], ["O", 0.4891, 0.878, 0.0441], ["O", 0.1195, 0.776, 0.0036], ["O", 0.2796, 0.2189, 0.7538], ["O", 0.3545, 0.7068, 0.9433], ["Si", 0.6384, 0.4399, 0.2968], ["Al", 0.7856, 0.6724, 0.9297], ["Si", 0.0423, 0.348, 0.7605], ["Al", 0.297, 0.3409, 0.6927], ["Si", 0.9034, 0.6646, 0.5633], ["Si", 0.4868, 0.2339, 0.039], ["O", 0.3068, 0.9108, 0.91], ["O", 0.2317, 0.9616, 0.3248], ["O", 0.4975, 0.853, 0.8175], ["O", 0.431, 0.3827, 0.7332], ["Si", 0.5173, 0.9879, 0.1379], ["O", 0.6705, 0.7096, 0.8342], ["O", 0.2103, 0.1186, 0.9341], ["Si", 0.411, 0.4252, 0.2162], ["O", 0.2041, 0.6373, 0.1486], ["O", 0.8069, 0.561, 0.8047], ["O", 0.7692, 0.3564, 0.8616], ["O", 0.1987, 0.6048, 0.5839], ["O", 0.4433, 0.9764, 0.2518], ["Al", 0.1087, 0.5605, 0.6847], ["O", 0.5307, 0.361, 0.5326], ["O", 0.8112, 0.2896, 0.4603], ["O", 0.1429, 0.6428, 0.8265], ["O", 0.814, 0.5272, 0.0039], ["Si", 0.7135, 0.2215, 0.4009], ["O", 0.4176, 0.0703, 0.8378], ["O", 0.8458, 0.9244, 0.2009], ["Si", 0.5506, 0.3863, 0.6711], ["O", 0.032, 0.9754, 0.6451], ["O", 0.8771, 0.5303, 0.2212], ["O", 0.5917, 0.2659, 0.9561], ["O", 0.0074, 0.1644, 0.4593], ["O", 0.3774, 0.7382, 0.5852], ["O", 0.1583, 0.4187, 0.7244], ["O", 0.477, 0.3181, 0.1497]]}, "run_times": ["r²SCAN and HSE06 on the channel's crystal in our DFT code (8 atoms): 26 s on 16 vCPUs (Intel Xeon).", "melt, quench and vibrations of the glass with PET-MAD, 6 runs (116 atoms): 2,184 to 2,346 s each on 4 vCPUs (AMD EPYC).", "r²SCAN relaxation of the glass in our DFT code, 6 runs (116 atoms): 107 to 225 s each on 16 vCPUs (AMD EPYC, Intel Xeon).", "levels of the glass in our DFT code, once with HSE06 and twice with dielectric-dependent PBE0, 6 runs (116 atoms): 189 to 423 s each on 16 vCPUs (AMD EPYC).", "melt and quench of the insulator on the channel with PET-MAD, 10 runs (220 atoms): 942 to 1,181 s each on 16 vCPUs (AMD EPYC).", "r²SCAN relaxation of the stack in our DFT code, 10 runs (220 atoms): 77 to 316 s each on 16 vCPUs (AMD EPYC, Intel Xeon)."]}